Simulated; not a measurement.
{"guest": "Rh", "face": "Al₃Ta(110)", "about": "Rh in place of Al, from the face inwards. That bears on whether it gathers at the face of a growing film of Al3Ta, or is buried in it. The face was cut from the crystal with a = 3.85, c = 8.55 Å, with Al outermost.", "method": "Plane-wave PAW DFT in VASP 6.6.1, with its usual datasets at 450 eV. rev-vdW-DF2 made the structures, from the proposals of the learned potential PET-MAD. RPBE, BEEF-vdW and r²SCAN+rVV10 are single points on those, with all lengths scaled to each one's own lattice. The face is an ideal one, in a small cell with no other defect, and energies are electronic unless they say otherwise. The slab is Al42Ta12, 10.8 Å thick with its lowest 18 atoms held, in a cell of 0.70 nm² by 24.4 Å. Its k-mesh is 3×3 for structures and 4×4 shifted for energies, which are extrapolated from a Gaussian smearing of 0.2 eV, and have a dipole correction. The slab's runs have no spin, and each state was tested for a magnet from one start in rev-vdW-DF2. Against rev-vdW-DF2's, lengths are +0.9% in RPBE, +0.2% in BEEF-vdW, -0.5% in r²SCAN+rVV10. The guest is counted from solid Rh, and the atom that it replaces from solid Al, which needn't be in equilibrium with this compound.", "search": "One Al atom was replaced in each of 4 of its planes, which belong to 2 unlike sublattices. Energies are compared within each. At each site, PET-MAD relaxed 32 starts up to 1.5 Å off the site, and DFT the lowest one or two that stayed within 2.4 Å of it and left the other atoms on theirs. Any structure in which whole planes of the film had slid was set aside, even if lower, since these values are for the unfaulted film. The guest may be lower between the atoms, on top of the face, or where a neighbour has filled the site, none of which is sought here, and nor is any barrier.", "known_errors": ["Our check against measurements, mostly quoted ones, had only lone atoms in pure metals, with no halogen and only two on a lattice site. It added the interstitials' zero-point energies. For the deepest H's energy against the enthalpy of solution in the bulk, in 14 cases (H), rev-vdW-DF2 was off by a mean 0.11 eV (24% of their mean size), and by 21% in the changes between them, which met our mark. The first figure is 42% in RPBE, 52% in BEEF-vdW and 23% in r²SCAN+rVV10. For the face's state against the deepest, beside the enthalpy of segregation, in 15 cases (C, S, Si and H), rev-vdW-DF2 was off by a mean 0.29 eV (23% of their mean size), and by 56% in the changes between them, which missed our mark. The first figure is 25% in RPBE, 25% in BEEF-vdW and 30% in r²SCAN+rVV10. Those on a lattice site were off by 0.70 eV (50%) and 0.75 eV (79%), against measurements that we had marked beforehand as weak.", "In random samples, the differences between a case's states and tops moved by a mean 0.01 eV (1% of their mean size) and at most 0.10 eV, in 174 cases, with two more k-points each way in rev-vdW-DF2. Lone atoms' formation energies then moved by a mean 0.01 eV (1% of their mean size) and at most 0.14 eV, in 171 cases. The Bader charges' grid wasn't tested.", "Our DFT code, a second code with its own datasets, differed on the energies between states and tops by a mean 0.02 eV (1% of their mean size) and at most 0.14 eV, in 122 cases, and in r²SCAN+rVV10 by a mean 0.02 eV (1% of their mean size) and at most 0.15 eV, in 122 cases. It didn't repeat the formation energies.", "On lattice sites, a larger slab moved those differences in rev-vdW-DF2 by a mean 0.11 eV (13% of their mean size) and at most 0.53 eV, in 18 cases, and the formation energies by a mean 0.09 eV (5% of their mean size) and at most 0.59 eV, in 20 cases.", "Between the atoms, a larger slab moved those differences in rev-vdW-DF2 by a mean 0.08 eV (4% of their mean size) and at most 0.37 eV, in 9 cases, and the formation energies by a mean 0.05 eV (4% of their mean size) and at most 0.20 eV, in 9 cases.", "With three times the starts, on the same potential, 1 of 119 states and 1 of 15 tops were new or over 0.05 eV lower."], "sites": [{"site_under_the_outermost_atoms_Å": 0.0, "sublattice": "A", "the_guest_lies": "in the site", "formation_energy_eV": {"rev-vdW-DF2": 0.04, "RPBE": -0.15, "BEEF-vdW": -0.1, "r²SCAN+rVV10": 0.14, "range": "0.29 eV, 270% of their mean size", "signs": "differ"}, "energy_over_that_at_5.3_Å_eV": {"rev-vdW-DF2": 0.23, "RPBE": 0.1, "BEEF-vdW": 0.08, "r²SCAN+rVV10": 0.19, "range": "0.15 eV, 100% of their mean size", "signs": "agree"}, "in_rev-vdW-DF2": {"move_off_the_site_Å": 0.1, "height_over_the_clean_face's_outermost_atoms_Å": -0.1, "nearest_neighbours_Å": {"Al": [2.48, 2.6, 2.6, 2.61, 2.61], "Ta": [2.82, 2.82]}, "bader_charge_e": -1.98, "largest_move_of_a_film_atom_Å": 0.14, "it_and_its_neighbours_Å": "Rh 0.00 0.00 -0.10; Al 0.00 0.00 -2.59; Al 0.04 -2.60 0.06; Al -0.04 2.60 0.06; Al 2.05 1.33 -1.03; Al -2.05 -1.33 -1.03; Ta -2.15 1.39 -1.28; Ta 2.16 -1.39 -1.28"}}, {"site_under_the_outermost_atoms_Å": 1.1, "sublattice": "B", "the_guest_lies": "in the site", "formation_energy_eV": {"rev-vdW-DF2": -0.16, "RPBE": -0.23, "BEEF-vdW": -0.18, "r²SCAN+rVV10": -0.06, "range": "0.17 eV, 108% of their mean size", "signs": "agree"}, "energy_over_that_at_4.0_Å_eV": {"rev-vdW-DF2": -0.87, "RPBE": -0.85, "BEEF-vdW": -0.91, "r²SCAN+rVV10": -0.96, "range": "0.11 eV, 12% of their mean size", "signs": "agree"}, "in_rev-vdW-DF2": {"move_off_the_site_Å": 0.05, "height_over_the_clean_face's_outermost_atoms_Å": -1.1, "nearest_neighbours_Å": {"Al": [2.62, 2.62, 2.62, 2.62, 2.92, 2.92, 2.92, 2.92], "Ta": [2.84, 2.85, 2.91]}, "bader_charge_e": -1.89, "largest_move_of_a_film_atom_Å": 0.16, "it_and_its_neighbours_Å": "Rh 0.00 0.00 -1.10; Al -1.99 1.31 -0.02; Al -1.99 -1.31 -0.02; Al 1.99 -1.31 -0.02; Al 1.99 1.31 -0.02; Ta 0.00 2.84 -1.27; Ta 0.00 -2.84 -1.27; Ta 0.00 0.00 -4.01; Al -2.08 1.36 -2.63; Al 2.08 1.36 -2.63; Al -2.08 -1.36 -2.63; Al 2.08 -1.36 -2.63"}}, {"site_under_the_outermost_atoms_Å": 4.0, "sublattice": "B", "the_guest_lies": "in the site", "formation_energy_eV": {"rev-vdW-DF2": 0.71, "RPBE": 0.62, "BEEF-vdW": 0.73, "r²SCAN+rVV10": 0.9, "range": "0.28 eV, 38% of their mean size", "signs": "agree"}, "in_rev-vdW-DF2": {"move_off_the_site_Å": 0.71, "height_over_the_clean_face's_outermost_atoms_Å": -3.87, "nearest_neighbours_Å": {"Al": [2.44, 2.44, 2.5, 2.5], "Ta": [2.8, 2.84, 2.84, 2.94]}, "bader_charge_e": -2.42, "largest_move_of_a_film_atom_Å": 0.14, "it_and_its_neighbours_Å": "Rh 0.00 0.00 -3.87; Al 1.45 -1.44 -2.53; Al 1.45 1.44 -2.53; Al 1.41 -1.40 -5.37; Al 1.41 1.40 -5.38; Ta -0.66 0.00 -1.14; Ta -0.67 2.76 -3.98; Ta -0.67 -2.76 -3.98; Ta -0.71 0.00 -6.72"}}, {"site_under_the_outermost_atoms_Å": 5.3, "sublattice": "A", "the_guest_lies": "in the site", "formation_energy_eV": {"rev-vdW-DF2": -0.19, "RPBE": -0.25, "BEEF-vdW": -0.18, "r²SCAN+rVV10": -0.04, "range": "0.21 eV, 127% of their mean size", "signs": "agree"}, "in_rev-vdW-DF2": {"move_off_the_site_Å": 0.03, "height_over_the_clean_face's_outermost_atoms_Å": -5.37, "nearest_neighbours_Å": {"Al": [2.62, 2.65, 2.65, 2.69, 2.72, 2.72, 2.76, 2.76], "Ta": [2.9, 2.9, 2.94, 2.94]}, "bader_charge_e": -2.21, "largest_move_of_a_film_atom_Å": 0.15, "it_and_its_neighbours_Å": "Rh 0.00 0.00 -5.37; Al 0.00 0.00 -2.76; Al 0.00 2.65 -5.34; Al 0.00 -2.65 -5.34; Al 0.00 0.00 -8.07; Al 2.00 -1.31 -6.67; Al -2.00 1.31 -6.67; Al 2.01 1.32 -4.02; Al -2.01 -1.32 -4.02; Ta 2.16 1.39 -6.71; Ta -2.16 -1.39 -6.71; Ta -2.17 1.39 -3.96; Ta 2.17 -1.39 -3.96"}}], "run_times": ["rev-vdW-DF2 single points on a crystal at several volumes in VASP, 3 runs (1 to 4 atoms): 361 to 444 s each on 16 vCPUs (AMD EPYC).", "RPBE single points on a crystal at several volumes in VASP, 3 runs (1 to 4 atoms): 19 to 73 s each on 16 vCPUs (AMD EPYC, Intel Xeon).", "BEEF-vdW single points on a crystal at several volumes in VASP, 3 runs (1 to 4 atoms): 242 to 571 s each on 16 vCPUs (AMD EPYC, Intel Xeon).", "r²SCAN+rVV10 single points on a crystal at several volumes in VASP, 3 runs (1 to 4 atoms): 82 to 232 s each on 16 vCPUs (AMD EPYC).", "a search with the learned potential PET-MAD, 5 runs (54 atoms): 35 to 66 s each on 16 vCPUs (AMD EPYC, Intel Xeon).", "rev-vdW-DF2 relaxation of a slab in VASP, with the learned potential PET-MAD choosing the steps, 6 runs (54 atoms): 282 to 717 s each on 16 vCPUs (AMD EPYC, Intel Xeon).", "rev-vdW-DF2 single point on a slab in VASP, with Bader's charges by critic2, 5 runs (54 atoms): 311 to 525 s each on 16 vCPUs (AMD EPYC, Intel Xeon).", "RPBE, BEEF-vdW and r²SCAN+rVV10 single points on a slab in VASP, 5 runs (54 atoms): 930 to 1,676 s each on 16 vCPUs (AMD EPYC, Intel Xeon).", "rev-vdW-DF2 test for spin in VASP, 5 runs (54 atoms): 753 to 1,840 s each on 16 vCPUs (AMD EPYC, Intel Xeon)."]}